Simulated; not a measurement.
{"formula": "SrGeO3", "space_group": "P-1", "property": "point defect", "of": {"defect": "Er on Sr's site", "site": ["Sr", "2i", 0.4153, 0.8501, 0.3371]}, "method": {"name": "r²SCAN supercell at one k-point, searched from several starting structures in PBEsol, corrected for its size, and set against HSE06's band edges, with the 4f electrons of Er held in the core, as many as Er³⁺ has", "program": "VASP 6.6.1, with our DFT code for the band edges and the permittivity, and pydefect 0.10.1 for the correction", "known_error": "This sort of defect wasn't checked systematically, but donors' levels deeper than 0.1 eV were 0.4 eV from measured ones on average, and anion vacancies' 0.6 eV; any level at which the 4f shell of Er gains or loses an electron is missing, and so is any charge that needs one; formation energies were 0.5 eV off for Schottky and Frenkel pairs, nearly all in halides, and a like calculation of neutral oxygen vacancies was 0.8 eV off."}, "notes": ["The remaining notes are on the crystal's structure and ground state.", "The gap in r²SCAN is typically 20 to 30% too narrow, by our tests."], "caution": "Some of these results are doubtful; see the notes after them.", "structure": {"cell": {"a": 8.664, "b": 9.956, "c": 11.178, "alpha": 73.93, "beta": 89.95, "gamma": 77.87}, "sites": [["Sr", "2i", 0.0681, 0.1484, 0.1562], ["Sr", "2i", 0.1011, 0.1488, 0.5155], ["Sr", "2i", 0.2483, 0.4979, 0.0105], ["Sr", "2i", 0.2486, 0.5023, 0.5087], ["Sr", "2i", 0.4153, 0.8501, 0.3371], ["Sr", "2i", 0.4237, 0.8425, 0.9858], ["Ge", "2i", 0.0032, 0.4952, 0.7507], ["Ge", "2i", 0.1056, 0.7909, 0.2165], ["Ge", "2i", 0.2406, 0.2034, 0.861], ["Ge", "2i", 0.2546, 0.7949, 0.7108], ["Ge", "2i", 0.4, 0.2037, 0.359], ["Ge", "2i", 0.4972, 0.5068, 0.7487], ["O", "2i", 0.0037, 0.5866, 0.86], ["O", "2i", 0.0426, 0.4141, 0.4035], ["O", "2i", 0.0774, 0.8963, 0.635], ["O", "2i", 0.0903, 0.1094, 0.8434], ["O", "2i", 0.1234, 0.6265, 0.178], ["O", "2i", 0.1308, 0.7631, 0.3757], ["O", "2i", 0.1849, 0.3684, 0.7403], ["O", "2i", 0.2308, 0.8965, 0.1409], ["O", "2i", 0.2436, 0.76, 0.8708], ["O", "2i", 0.2507, 0.2393, 0.0035], ["O", "2i", 0.2732, 0.1024, 0.3294], ["O", "2i", 0.3148, 0.6288, 0.6745], ["O", "2i", 0.3675, 0.2398, 0.5009], ["O", "2i", 0.3836, 0.3672, 0.2382], ["O", "2i", 0.4015, 0.8937, 0.6467], ["O", "2i", 0.42, 0.0971, 0.8444], ["O", "2i", 0.4539, 0.5865, 0.3588], ["O", "2i", 0.4949, 0.4154, 0.903]], "relaxed_in": "r²SCAN", "starting_structure": "a measured one from the Crystallography Open Database"}, "values": {"host_band_gap_eV": 5.25, "stable_charges": null, "transition_levels": [{"charges": "+1/0", "above_valence_band_eV": null, "below_conduction_band_eV": null}, {"charges": "0/-1", "above_valence_band_eV": null, "below_conduction_band_eV": null}], "formation_energy_with_fermi_level_at_valence_band_top_eV": {"+1": -2.94, "0": null, "-1": 5.8}, "formation_energy_with_fermi_level_in_mid_gap_eV": -0.32, "growth_for_these_energies": {"favours_the_defect": "most", "chemical_potentials_from_elements_at_0_K_eV": {"Er": -6.25, "Sr": -4.29}, "in_equilibrium_with": ["elemental Ge", "solid Er₂Ge₂O₇ (structure by analogy)", "solid Sr₃Er₂Ge₃O₁₂ from the Materials Project"]}, "unpaired_electrons_outside_4f_shells": {"+1": 0, "0": 1, "-1": 0}}, "ground_state": {"method": "r²SCAN", "program": "our DFT code", "energy_above_hull_meV_per_atom": 0, "magnetic_order": "none"}, "notes_on_the_results": {"notes": ["Charges from +1 to −1 were calculated, in a supercell of 120 atoms whose images lie 11.7 Å apart. There, at one mean-value k-point, away from Γ, VASP relaxed 13 defect structures with PBEsol, and then, with r²SCAN, the best at each charge that the defect held. A relaxation stops, often at its first step in the second functional, once it is predicted to gain under 4 meV more in the first or 8 meV in the second, and that gain is counted. One that runs out of steps may have up to 50 meV left. The size correction (after Kumagai and Oba) uses a static permittivity of 8.2 to 10.4 by axis. Of three sites it is on the one that is lowest at a charge of +1, by 0.00 and 0.20 eV in PBEsol. Its other charges were started only there, and on another site its levels may differ. Of the six sites that Sr has, only three were calculated.", "Aligned by the mean electrostatic potential, HSE06's valence-band top lies 0.80 eV below r²SCAN's, and its conduction-band bottom 0.31 eV above r²SCAN's, whose gap is 4.14 eV with the supercell's settings. Unless it is said below, a deep level stays put while those edges move, so its depth changes by that edge's shift.", "The charges' crossing (+1/−1) lies 4.37 eV above the valence-band top.", "At a charge of +1, it has 6 O at 2.21 to 2.44 Å, where Sr had 6 O at 2.45 to 2.77 Å. At a charge of −1, it has 6 O at 2.10 to 2.40 Å, where Sr had 6 O at 2.45 to 2.77 Å, and one O atom has moved 1.2 Å off its site. At a charge of 0 the defect has the localised electron. 34% of its orbital is on one Ge, with 43% in all on two O nearby. The Ge's 4 bonds to O, of 1.76 to 1.80 Å, lengthen by between 0.05 and 0.17 Å. The Ge moves 0.37 Å relative to those neighbours.", "The following capture's numbers are only for information, and aren't settled, since the energy of one of its two charges isn't. At a charge of 0 the defect can capture a hole from the valence-band top, which frees 4.18 eV. The atoms then move, by 6.0 amu^½ Å in mass-weighted distance, and give 2.35 eV to phonons, so the emission peaks at 1.83 eV. Of that relaxation, 0.32 eV is the correction for the cell's size, mostly for the ions' polarisation beyond it. The motion and its forces are only those within the cell. By the forces that set off that motion, the phonons' mean energy is 46 meV, and so the Huang–Rhys factor is 51. That makes the band 0.78 eV wide at half its height in the cold, and 0.92 eV at 300 K. The two states' parabolas cross 0.36 eV up, which is the classical barrier to capture without light. Any error in HSE06's gap passes into these energies.", "The 4f electrons of Er are held in the core, so any band edge, level or trapping that they would bring is left out. At a charge of −1 the extra electrons spread widely from each of the search's usual starting structures that settled in PBEsol, whose conduction band lies too low. So four distorted starting structures were relaxed again at a k-point where that band lies 0.47 eV higher. The lowest structure that kept those electrons localised was relaxed in r²SCAN at the usual k-point, and kept them there too.", "At a charge of 0 the electron is loosely trapped. In our tests such ones came out up to 1.1 eV deeper than in HSE06, so that charge's energy and levels aren't settled.", "These numbers aren't settled, and are only for information. The charges that came out stable are +1, 0 and −1. With the Fermi level at the valence-band top, the formation energy came out at 1.24 eV at a charge of 0. A localised carrier's energy is from an orbital of the distorted cell without it, and moves with its band edge from r²SCAN to HSE06. Counted from the valence-band top, the runs put the level (+1/0) at 4.18 eV and the level (0/−1) at 4.56 eV.", "O₂ is taken as no richer than at 1000 K and 1 bar, and all else is at 0 K. With the Fermi level less than 2.94 eV above the valence-band top its energy is below zero, so it would form until it had pushed the Fermi level back.", "Only the nearest neighbours are listed, so longer bonds may be left out. HSE06 often makes so wide a gap too narrow, by a few tenths of an eV or, in the widest, by over 2 eV, so levels may lie further from one edge or both than is given, and one just inside the true gap may be missed. The edges' error also passes into the formation energies of charged states, and of those with a shallow or localised carrier."]}, "run_times": {"this_property": ["Our DFT code, r²SCAN single point (60 atoms, 12 k-points): 23 s on 4 vCPUs (Intel Xeon 6975P-C).", "Our DFT code, HSE06 single point with band energies (60 atoms, 8 k-points, bands at 1 k-point): 7.6 min on 32 vCPUs (Intel Xeon).", "Our DFT code, r²SCAN single point with band energies (60 atoms, 24 k-points, bands at 4 k-points): 90 s on 4 vCPUs (Intel Xeon 6975P-C).", "Our DFT code, r²SCAN DFPT Γ-point phonons, permittivity and Born charges with their ground state (60 atoms, 12 k-points, further k-points of its own for the field's response): 6.8 min on 16 vCPUs (AMD EPYC).", "pydefect, finite-size charge corrections, 18 runs: 2 to 4 s each on 4 vCPUs, summing to 45 s.", "Its runs, timed or not, include those on the perfect crystal, and any on an element, but not those behind its hull of competing phases."]}}